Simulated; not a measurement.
{"series": "adsorption of a growth species, as the crystal changes (reaction: GaCl(g) → GaCl*; face: (0001)-2×2 with metal adatoms; cover: none)", "what_changes": "the crystal", "about": "These values are gathered from the members' own records, and the series may have further members that aren't given here. A pair of members is compared in the methods that have both. The methods disagree on it if two put it in opposite orders, each by more than any stated margin, and it's otherwise too close to tell if one is within that margin. Signs are counted likewise. A percentage is null where the mean size is within the margin. Agreement between methods doesn't show that they're right.", "quantities": [{"quantity": "the adsorption energy, in eV", "methods_and_checks": ["Plane-wave PAW DFT on slabs in the DFT code, with no zero-point terms. A learned potential proposed the structures, r²SCAN+rVV10 converged them, and any other method is a single point on those. This sort of step hasn't been checked against measurements. Where 17 of our saddles' energies from the gas were set against experiments, mostly for small molecules on silicon and metals, r²SCAN+rVV10 was off by 0.38 eV on average (70% of their mean size), and too low in 16. On the same structures the error was 0.30 eV (55%) in rev-vdW-DF2, 0.28 eV (51%) in RPBE. RPBE has no dispersion term, so can put a state that dispersion binds, as it does a large adsorbed molecule, far too high. The methods' agreement is therefore also counted without it."], "members": [{"member": "AlN", "note": "Its own record lists a doubt.", "r²SCAN+rVV10": -2.48, "HSE06-D3(BJ)": -2.62, "rev-vdW-DF2": -2.09, "RPBE": -1.64, "ωB97M-V": -2.23}, {"member": "GaN", "r²SCAN+rVV10": -1.98, "HSE06-D3(BJ)": -2.06, "rev-vdW-DF2": -1.54, "RPBE": -1.07}, {"member": "InN", "note": "Its own record lists a doubt. It opens a bond of the surface's as it binds.", "r²SCAN+rVV10": -2.11, "HSE06-D3(BJ)": -2.23, "rev-vdW-DF2": -1.67, "RPBE": -1.09}], "agreement": {"margin": 0.03, "all methods but RPBE": {"on_each_member's_sign": {"agree": 3, "disagree": 0}, "on_each_pair's_order": {"agree": 3, "disagree": 0}}, "all methods": {"on_each_member's_sign": {"agree": 3, "disagree": 0}, "on_each_pair's_order": {"agree": 2, "disagree": 0, "too_close_to_tell": 1}}, "HSE06-D3(BJ) against r²SCAN+rVV10": {"on_each_member's_sign": {"agree": 3, "disagree": 0}, "on_each_pair's_order": {"agree": 3, "disagree": 0}, "mean_difference": -0.113, "mean_absolute_difference_as_percent_of_the_mean_size": 5.2, "mean_absolute_difference_in_changes_between_members_as_percent_of_their_mean_size": 12.0}, "rev-vdW-DF2 against r²SCAN+rVV10": {"on_each_member's_sign": {"agree": 3, "disagree": 0}, "on_each_pair's_order": {"agree": 3, "disagree": 0}, "mean_difference": 0.423, "mean_absolute_difference_as_percent_of_the_mean_size": 19.3, "mean_absolute_difference_in_changes_between_members_as_percent_of_their_mean_size": 10.0}, "RPBE against r²SCAN+rVV10": {"on_each_member's_sign": {"agree": 3, "disagree": 0}, "on_each_pair's_order": {"agree": 2, "disagree": 0, "too_close_to_tell": 1}, "mean_difference": 0.923, "mean_absolute_difference_as_percent_of_the_mean_size": 42.2, "mean_absolute_difference_in_changes_between_members_as_percent_of_their_mean_size": 36.0}}}]}